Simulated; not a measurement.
{"formula": "Ca2Al2Sn2O9", "space_group": "Pbcn", "property": "electronic permittivity and Born charges", "method": {"name": "HSE06 perturbation theory, with the ions held, on the structure from r²SCAN", "program": "dft", "known_error": "In our tests of HSE06 on 19 crystals without moments, the electronic permittivity was typically 2% from the measured one, and at worst 35% too low."}, "notes": ["The indices and the reflectance, at normal incidence, hold well below the gap and above the vibrations, and the polarisability is by Clausius and Mossotti's relation. A single permittivity is a mean over directions, and the single index and the reflectance follow from the mean electronic permittivity. The principal indices are listed lowest first, and the birefringence is their spread.", "Tensors have x along a and y in the plane of a and b, and a Born tensor is that of the atom at its site's listed position, with a row for each direction of the field. An element's sites are numbered in the structure's order.", "The structure's stability wasn't tested in HSE06.", "The values leave out spin–orbit coupling.", "The remaining notes are on the crystal's structure and ground state.", "The gap in r²SCAN is typically 20 to 30% too narrow, by our tests."], "caution": "Some of these results are doubtful; see the notes after them.", "values": {"electronic_permittivity": 3.25, "refractive_index": 1.8, "principal_refractive_indices": [1.773, 1.806, 1.827], "birefringence": 0.054, "reflectance_below_the_gap": 0.082, "electronic_polarisability_Å3_per_formula_unit": 18.9, "electronic_permittivity_tensor": [[3.26, 0, 0], [0, 3.34, 0], [0, 0, 3.15]], "born_charges_e": [{"site": "Ca", "mean": 2.39, "tensor": [[2.41, -0.01, 0], [-0.1, 2.45, 0], [-0.05, 0, 2.31]]}, {"site": "Al", "mean": 2.7, "tensor": [[2.64, 0.13, -0.16], [-0.02, 2.57, -0.1], [-0.28, -0.13, 2.89]]}, {"site": "Sn", "mean": 3.99, "tensor": [[4.09, -0.19, 0.11], [0.02, 4.28, -0.1], [0.2, -0.2, 3.59]]}, {"site": "O1", "mean": -2.11, "tensor": [[-2.18, 0, -0.75], [0, -1.97, 0], [-0.73, 0, -2.16]]}, {"site": "O2", "mean": -1.99, "tensor": [[-2.21, -0.09, 0.51], [-0.14, -1.78, -0.05], [0.57, -0.03, -1.96]]}, {"site": "O3", "mean": -2.07, "tensor": [[-1.87, 0.19, 0.18], [0.18, -2.04, 0.09], [0.21, 0.13, -2.3]]}, {"site": "O4", "mean": -2.04, "tensor": [[-2.06, 0.18, -0.26], [0.21, -2.31, -0.17], [-0.25, -0.21, -1.77]]}, {"site": "O5", "mean": -1.93, "tensor": [[-1.91, 0.2, 0.04], [0.22, -2.2, 0.03], [-0.01, 0.04, -1.68]]}]}, "structure": {"cell": {"a": 8.995, "b": 5.5, "c": 14.914}, "sites": [["Ca", "8d", 0.0669, 0.1376, 0.1459], ["Al", "8d", 0.1568, 0.3093, 0.5286], ["Sn", "8d", 0.1554, 0.3661, 0.834], ["O", "4c", 0, 0.4732, 0.25], ["O", "8d", 0.0146, 0.2279, 0.9259], ["O", "8d", 0.1618, 0.3089, 0.4095], ["O", "8d", 0.1674, 0.0353, 0.7723], ["O", "8d", 0.2271, 0.4199, 0.0717]], "relaxed_in": "r²SCAN", "starting_structure": "a measured one from the Crystallography Open Database"}, "ground_state": {"method": "r²SCAN", "program": "dft", "energy_above_hull_meV_per_atom": 0, "magnetic_order": "none"}, "notes_on_the_results": {"notes": ["Those differ slightly, which adds to the error of any difference between the runs, and can by itself fail a check.", "The field's k-mesh was a little too coarse. So HSE06's response is corrected by two thirds of the change that r²SCAN shows from that mesh to a converged one, since HSE06's electronic permittivity changed by about that share in our tests. Uncorrected, the mean electronic permittivity is 3.24."]}, "run_times": {"this_property": ["HSE06 single point (60 atoms, 4 k-points): 50 s on 16 vCPUs (Intel Xeon).", "HSE06 DFPT permittivity and Born charges with their ground state (60 atoms, 4 k-points): 19 min on 32 vCPUs (Intel Xeon).", "r²SCAN DFPT permittivity and Born charges with their ground state (60 atoms, 4 k-points): 5.8 min on 16 vCPUs (Intel Xeon).", "r²SCAN DFPT permittivity and Born charges with their ground state (60 atoms, 12 k-points, further k-points of its own for the field's response): 5.0 min on 4 vCPUs (Intel Xeon Platinum 8488C).", "Together these used 12 vCPU-hours."]}}